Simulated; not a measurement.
{"material": "amorphous SiO₂/largely crystalline HfO₂ with an oxide layer of 75% Ge and 25% Be", "family": "dipole layers between amorphous silica and largely crystalline hafnia", "design": {"dopant": "Ge", "codopant": "Be", "share": 25}, "added_cations_1e14_per_cm2": {"Be": 1.81, "Ge": 5.44}, "method": "Learned potentials made this structure. NEP89 quenched the two films, and PET-MAD relaxed them, and then, with every mass set to 25 u, melted the middle of the stack at 5000 K, held it at 3200 K for 4.5 ps, cooled it to 1400 K in 9 ps and then to 100 K, and relaxed it. r²SCAN at 500 eV (PAW, Γ point, dipole correction) then relaxed it for up to 12 steps, towards 0.12 eV/Å. Atoms tagged 0 stayed where the potentials put them, and those tagged 2 moved as one body. The undoped stacks' and crystalline oxides' values were calculated beforehand in the DFT code, with the same PAW files. A threshold shift is the vacuum step of a blank, which is the same stack with a layer of HfO₂, less this stack's.", "check_against_measurements": "This method missed its check: for six elements, differences between mean shifts were 0.32 V off, where 0.25 was allowed and predicting no change gives 0.44. That supports a large change's direction, and not its size. The other quantities are unchecked. No measured shift was compared for Be. No measured shift was compared for Ge.", "limits": "There is no silicon channel, gate metal or fixed charge, and the layer was put at the interface by hand. The potentials have no explicit long-range electrostatics. PET-MAD's energies favour large dipoles more than r²SCAN's do, so it probably exaggerates differences between layers. The slab's free faces can set its gap. The melt's height is fixed by an assumed volume for each oxide, which the added thickness mostly repeats.", "note": "This is one small glass. Its step scatters from glass to glass by 0.6 to 1.2 V, depending on the layer, so only the mean of many is a prediction. A state's shares are as the DFT code divides it among the atoms, and another division would give other shares.", "zero_of_the_shifts": "The blank only adds HfO₂ to HfO₂, which should shift nothing, yet its vacuum step lies 0.26 ± 0.05 V from that of the stack with no layer, for an unknown cause. So the zero of these shifts is unsure by about that much, and those from the blank were mostly more negative than the measured ones. This layer's mean shift is negative from the blank and positive from the stack with no layer, so the calculation doesn't show which way it moves a threshold.", "threshold_shift_of_all_cells_V": {"mean": -0.013, "standard_error": 0.083, "cells": 125, "mean_from_the_stack_with_no_layer": 0.26}, "r2SCAN": {"vacuum_step_hafnia_less_silica_eV": -1.754, "slab_gap_eV": 3.949, "highest_filled_state_shares": {"O": 0.94, "Si": 0.0, "Hf": 0.05, "Ge": 0.0, "Be": 0.0}, "lowest_empty_state_shares": {"O": 0.48, "Si": 0.02, "Hf": 0.38, "Ge": 0.12, "Be": 0.0}, "threshold_shift_V": 0.651, "largest_force_left_eV_per_angstrom": 0.758, "dopants": {"Be": {"effective_coordination_number": 3.88, "oxygen_bond_angstrom": 1.64, "share_of_its_oxygens_on_Si": 0.0, "share_of_its_oxygens_on_Hf": 1.0}, "Ge": {"effective_coordination_number": 4.07, "oxygen_bond_angstrom": 1.762, "share_of_its_oxygens_on_Si": 0.43, "share_of_its_oxygens_on_Hf": 0.43}}, "Si_O_Si_bridges": 42, "oxygens_on_one_Si": 12, "O_O_bonds": 0}, "structure_from_the_learned_potentials": {"cell_angstrom": [10.5, 10.5, 29.0], "elements": "O Si O Si O O Si Si O Si O Si O O O O Si O O O O Si Si O O O Si O O O O O Si O O O O Si O O O O Si O O Si Si Si O O O Si O O Si O O O O O O Si Si O O O O O Si Si Si Si O O O O O Hf O Hf O Hf O O O O Hf O O O Hf O O O Hf Hf O O O O O Hf O O O Hf O O O O O Hf Hf Hf Hf Hf Hf O O Hf O O O O Hf Hf O Hf O O Hf O Hf O O O O Hf Hf Hf O O O O O O Ge O O O Ge Ge O Be Ge O O O O O Be Ge O O Ge O", "tags": "1100011110000011101010000110011010101000100101000000110010011111111111001212111211112212122112111112212212221221121221222122121222221111221212111111111111111111111111", "positions_angstrom": [[9.082, 7.444, 15.165], [6.322, 5.87, 12.636], [5.775, 4.204, 5.699], [0.482, 7.724, 6.342], [7.397, 4.171, 7.708], [2.512, 3.593, 10.093], [5.808, 0.825, 10.242], [2.63, 9.418, 14.192], [9.336, 7.051, 12.345], [7.151, 4.893, 6.262], [1.87, 5.605, 8.577], [2.647, 4.184, 8.588], [4.549, 8.046, 6.6], [10.038, 4.964, 7.573], [6.576, 2.19, 9.702], [3.236, 5.611, 15.124], [5.101, 6.582, 10.09], [0.224, 9.252, 5.798], [8.156, 7.852, 9.993], [6.677, 8.81, 7.713], [6.768, 4.332, 12.737], [1.114, 0.074, 6.25], [10.056, 5.0, 5.942], [2.691, 8.866, 8.503], [0.391, 0.531, 7.618], [0.687, 6.125, 14.729], [3.141, 4.316, 11.406], [0.072, 7.45, 7.917], [1.223, 1.496, 5.469], [10.08, 6.016, 10.04], [0.338, 0.24, 11.849], [8.544, 4.627, 5.438], [3.583, 9.348, 9.784], [0.797, 4.043, 5.462], [1.45, 8.892, 13.185], [3.434, 2.932, 5.753], [6.881, 10.123, 10.068], [5.918, 7.465, 7.231], [4.088, 4.281, 7.852], [10.306, 6.548, 5.46], [7.369, 6.944, 17.38], [8.363, 1.619, 7.803], [0.286, 5.98, 8.598], [0.093, 2.776, 12.114], [2.669, 10.062, 6.303], [9.518, 7.367, 10.764], [9.507, 0.617, 8.426], [7.537, 9.067, 9.058], [5.611, 6.534, 8.523], [2.092, 7.518, 6.29], [8.942, 9.605, 8.53], [4.738, 3.371, 6.656], [10.332, 1.001, 14.427], [9.734, 1.395, 9.855], [7.131, 2.637, 8.193], [1.788, 3.089, 7.715], [0.259, 8.42, 10.739], [5.706, 2.26, 7.426], [6.842, 6.506, 6.294], [6.343, 6.355, 11.094], [4.478, 0.19, 9.484], [9.892, 1.46, 11.446], [4.298, 6.757, 14.595], [4.503, 8.088, 10.257], [2.138, 5.162, 12.399], [7.15, 6.907, 13.568], [4.831, 6.058, 13.237], [2.551, 9.704, 10.952], [1.147, 9.385, 11.673], [8.575, 7.648, 13.649], [1.808, 2.898, 6.078], [3.081, 8.616, 6.938], [7.598, 9.71, 17.103], [2.045, 9.106, 23.558], [0.322, 10.422, 17.979], [5.545, 9.104, 23.554], [5.496, 5.652, 19.984], [0.371, 6.85, 19.359], [1.992, 5.498, 19.935], [3.796, 2.707, 23.12], [10.483, 7.791, 17.338], [3.869, 1.39, 19.449], [7.36, 4.535, 18.32], [5.446, 10.17, 16.041], [3.798, 4.176, 21.73], [7.297, 4.175, 21.739], [7.013, 3.106, 14.257], [2.054, 6.663, 23.503], [2.047, 0.49, 19.824], [0.294, 4.179, 21.742], [7.294, 2.702, 23.125], [7.58, 1.076, 14.973], [3.504, 0.732, 17.561], [9.044, 6.662, 23.51], [4.003, 7.143, 19.387], [0.092, 1.408, 19.405], [5.38, 7.043, 15.75], [6.416, 4.412, 15.604], [9.241, 5.443, 19.822], [2.048, 3.855, 23.55], [7.299, 1.45, 21.539], [5.817, 8.467, 17.039], [3.803, 6.705, 21.544], [0.287, 1.453, 21.544], [6.23, 1.509, 17.477], [5.548, 5.294, 22.027], [0.292, 9.425, 21.745], [7.298, 6.703, 21.548], [5.644, 0.585, 19.888], [3.794, 9.424, 21.738], [9.043, 3.854, 23.558], [9.478, 3.951, 18.342], [2.456, 4.499, 18.307], [3.796, 7.956, 23.131], [2.233, 9.62, 17.657], [0.295, 7.958, 23.138], [9.045, 5.295, 22.034], [0.879, 3.032, 18.59], [5.546, 1.411, 23.49], [7.295, 7.955, 23.134], [3.794, 1.45, 21.539], [8.842, 0.144, 19.719], [7.297, 9.422, 21.74], [5.546, 6.66, 23.504], [9.195, 9.254, 18.085], [0.293, 2.707, 23.128], [3.782, 3.228, 18.965], [5.546, 0.038, 22.021], [0.297, 6.705, 21.553], [9.043, 9.106, 23.562], [2.043, 0.042, 22.027], [5.542, 3.853, 23.551], [7.26, 6.439, 19.459], [1.412, 3.422, 14.614], [8.946, 2.04, 17.795], [9.047, 7.912, 19.516], [2.043, 1.415, 23.495], [9.043, 0.042, 22.028], [7.452, 1.609, 19.216], [2.048, 5.295, 22.028], [5.225, 2.168, 14.349], [9.041, 1.412, 23.501], [3.716, 5.915, 17.923], [9.006, 2.794, 20.017], [8.466, 9.256, 13.482], [1.957, 8.1, 19.242], [10.217, 6.461, 16.123], [3.676, 3.089, 12.316], [3.696, 8.2, 14.187], [2.073, 9.526, 15.717], [8.757, 0.403, 13.873], [10.472, 2.703, 13.898], [4.065, 5.42, 10.583], [6.886, 0.461, 16.288], [1.914, 5.043, 14.133], [5.412, 0.983, 11.799], [3.206, 0.348, 13.609], [8.989, 3.444, 14.348], [0.612, 5.46, 17.727], [8.495, 1.258, 12.322], [4.919, 0.83, 16.88], [4.307, 1.594, 13.021], [5.918, 7.982, 19.13], [9.08, 5.081, 16.495], [7.306, 5.318, 16.708], [3.956, 8.594, 17.836]]}, "structure_after_r2SCAN": {"cell_angstrom": [10.5, 10.5, 29.0], "elements": "O Si O Si O O Si Si O Si O Si O O O O Si O O O O Si Si O O O Si O O O O O Si O O O O Si O O O O Si O O Si Si Si O O O Si O O Si O O O O O O Si Si O O O O O Si Si Si Si O O O O O Hf O Hf O Hf O O O O Hf O O O Hf O O O Hf Hf O O O O O Hf O O O Hf O O O O O Hf Hf Hf Hf Hf Hf O O Hf O O O O Hf Hf O Hf O O Hf O Hf O O O O Hf Hf Hf O O O O O O Ge O O O Ge Ge O Be Ge O O O O O Be Ge O O Ge O", "tags": "1100011110000011101010000110011010101000100101000000110010011111111111001212111211112212122112111112212212221221121221222122121222221111221212111111111111111111111111", "positions_angstrom": [[9.149, 7.787, 14.916], [6.317, 5.824, 12.639], [5.775, 4.204, 5.699], [0.482, 7.724, 6.342], [7.397, 4.171, 7.708], [2.553, 3.574, 10.092], [5.848, 0.839, 10.304], [2.582, 9.446, 14.009], [9.304, 7.034, 12.248], [7.151, 4.893, 6.262], [1.87, 5.605, 8.577], [2.647, 4.184, 8.588], [4.549, 8.046, 6.6], [10.038, 4.964, 7.573], [6.584, 2.192, 9.704], [3.187, 5.701, 15.138], [5.13, 6.581, 10.09], [0.224, 9.252, 5.798], [8.122, 7.804, 9.924], [6.677, 8.81, 7.713], [6.689, 4.263, 12.741], [1.114, 0.074, 6.25], [10.056, 5.0, 5.942], [2.691, 8.866, 8.503], [0.391, 0.531, 7.618], [0.706, 6.355, 14.425], [3.19, 4.316, 11.387], [0.072, 7.45, 7.917], [1.223, 1.496, 5.469], [10.087, 6.002, 10.034], [0.383, 0.357, 11.684], [8.544, 4.627, 5.438], [3.597, 9.333, 9.789], [0.797, 4.043, 5.462], [1.277, 9.022, 13.134], [3.434, 2.932, 5.753], [6.892, 10.113, 10.09], [5.918, 7.465, 7.231], [4.088, 4.281, 7.852], [10.306, 6.548, 5.46], [7.367, 7.104, 17.057], [8.363, 1.619, 7.803], [0.286, 5.98, 8.598], [0.125, 2.895, 12.074], [2.669, 10.062, 6.303], [9.494, 7.365, 10.688], [9.507, 0.617, 8.426], [7.537, 9.067, 9.058], [5.611, 6.534, 8.523], [2.092, 7.518, 6.29], [8.942, 9.605, 8.53], [4.738, 3.371, 6.656], [10.252, 1.044, 14.257], [9.844, 1.55, 9.726], [7.131, 2.637, 8.193], [1.788, 3.089, 7.715], [0.175, 8.479, 10.664], [5.706, 2.26, 7.426], [6.842, 6.506, 6.294], [6.364, 6.331, 11.103], [4.482, 0.208, 9.603], [9.976, 1.608, 11.305], [4.248, 6.863, 14.475], [4.541, 8.089, 10.252], [2.186, 5.183, 12.351], [7.188, 6.866, 13.537], [4.817, 6.018, 13.225], [2.542, 9.612, 10.95], [1.081, 9.433, 11.586], [8.522, 7.742, 13.462], [1.808, 2.898, 6.078], [3.081, 8.616, 6.938], [7.77, 9.99, 16.779], [2.33, 9.651, 23.146], [0.571, 10.855, 17.618], [5.83, 9.649, 23.142], [5.777, 6.122, 19.58], [0.623, 7.343, 18.959], [2.27, 6.009, 19.483], [4.081, 3.252, 22.708], [10.554, 8.188, 17.028], [4.163, 1.943, 18.941], [7.603, 4.57, 18.076], [5.577, 10.453, 15.716], [4.083, 4.721, 21.318], [7.582, 4.72, 21.327], [6.992, 3.143, 14.325], [2.339, 7.208, 23.091], [2.366, 0.987, 19.395], [0.58, 4.724, 21.33], [7.579, 3.247, 22.713], [7.544, 1.133, 14.57], [3.729, 1.282, 17.069], [9.329, 7.207, 23.098], [4.24, 7.663, 19.067], [0.385, 1.884, 18.992], [5.32, 7.43, 15.476], [6.395, 4.653, 15.462], [9.482, 5.95, 19.376], [2.334, 4.4, 23.138], [7.584, 1.995, 21.127], [5.961, 8.815, 16.719], [4.088, 7.25, 21.132], [0.572, 1.998, 21.132], [6.525, 1.989, 16.832], [5.833, 5.839, 21.615], [0.578, 9.97, 21.333], [7.583, 7.248, 21.136], [5.954, 1.244, 19.405], [4.078, 9.97, 21.326], [9.328, 4.399, 23.146], [9.859, 4.4, 17.984], [2.78, 5.035, 17.774], [4.081, 8.501, 22.719], [2.508, 10.15, 17.406], [0.58, 8.503, 22.726], [9.33, 5.84, 21.622], [1.228, 3.515, 18.199], [5.831, 1.956, 23.078], [7.58, 8.5, 22.722], [4.079, 1.995, 21.127], [9.093, 0.705, 19.327], [7.582, 9.967, 21.328], [5.831, 7.206, 23.092], [9.394, 9.777, 17.795], [0.578, 3.252, 22.716], [4.106, 3.786, 18.457], [5.831, 0.583, 21.609], [0.582, 7.25, 21.141], [9.328, 9.651, 23.15], [2.328, 0.587, 21.615], [5.827, 4.398, 23.139], [7.514, 6.963, 19.111], [1.318, 3.547, 14.59], [9.323, 2.486, 17.378], [9.278, 8.433, 19.208], [2.328, 1.96, 23.083], [9.328, 0.587, 21.616], [7.709, 2.301, 18.7], [2.333, 5.84, 21.616], [5.041, 2.216, 14.557], [9.326, 1.957, 23.089], [4.011, 6.499, 17.565], [9.369, 3.283, 19.619], [8.341, 9.312, 13.121], [2.17, 8.611, 18.884], [10.32, 6.843, 15.848], [3.751, 3.124, 12.335], [3.506, 8.138, 13.844], [2.228, 9.62, 15.561], [8.734, 0.44, 13.525], [10.408, 2.776, 13.843], [4.1, 5.413, 10.562], [7.009, 0.668, 15.997], [1.87, 5.135, 14.06], [5.534, 1.076, 11.891], [3.205, 0.352, 13.424], [8.935, 3.54, 14.304], [0.855, 5.922, 17.298], [8.531, 1.359, 12.042], [5.021, 1.416, 16.04], [4.33, 1.627, 13.053], [6.215, 8.481, 18.832], [9.193, 5.428, 16.233], [7.42, 5.45, 16.523], [4.254, 9.2, 17.695]]}, "run_times": ["melt and quench of 2 cells with the learned potential PET-MAD, 64 runs (166 atoms): 2,776 to 7,722 s each on 4 vCPUs (AMD EPYC, Intel Xeon).", "r²SCAN relaxation, 128 runs (166 atoms): 108 to 814 s each on 16 vCPUs (AMD EPYC, Intel Xeon).", "HSE06 single point, 4 runs (166 atoms): 473 to 689 s each on 16 vCPUs (AMD EPYC)."]}